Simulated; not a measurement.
{"formula": "Mn2Ru(CN)6", "space_group": "P-31m", "property": "magnetocrystalline anisotropy and orbital moments", "method": {"name": "r²SCAN with spin–orbit coupling, in the projected form, by second variation", "program": "dft", "known_error": "On insulators with first-row d³ or high-spin d⁵ ions in our tests, it missed the measured anisotropy by up to 0.35 meV per magnetic atom. On eight of those in the DFT code, second variation missed by up to 0.13 meV, which was half of that crystal's measured value, and gave the wrong sign for one with a tiny anisotropy. r²SCAN has no unique form for spins that can tilt. On 60 random magnets with small cells, in the DFT code but with older PAW data and coarser k-meshes, the spin–orbit part in its multicollinear form, which we trust less, differed from the projected form's by a median of 21%, and had the other sign for 6. In the projected form, second variation came within 10% of self-consistent runs for 56 of the 58 of those that had both."}, "notes": ["The anisotropy is for 0 K, and includes the dipolar energy.", "The remaining notes are on the crystal's structure and ground state.", "r²SCAN can choose the wrong magnetic order, or give one to a crystal that really has none."], "caution": "Some of these results are doubtful; see the notes after them.", "structure": {"cell": {"a": 6.022, "c": 6.742}, "sites": [["Mn", "2c", "1/3", "2/3", 0], ["Ru", "1b", 0, 0, 0.5], ["C", "6k", 0.2577, 0, 0.3133], ["N", "6k", 0.3885, 0, 0.1842]], "relaxed_in": "r²SCAN", "starting_structure": "a calculated one from the Open Quantum Materials Database"}, "values": {"anisotropy_constant_MJ_per_m3": 0.11, "anisotropy_energy_meV_per_magnetic_atom": 0.072, "easy_axis": "c", "direction_is_clear_of_the_known_error": false}, "ground_state": {"method": "r²SCAN", "program": "dft", "energy_above_hull_meV_per_atom": 149, "magnetic_order": "antiferromagnetic"}, "notes_on_the_results": {"notes": ["In the calculated order, spins are opposed in all of the Mn–Mn pairs at 3.48 Å. The real crystal's pattern can be another.", "Spin–orbit coupling is added to the collinear state by second variation. In r²SCAN the spin moments within atomic spheres are Mn ±4.23 μB. Without spin–orbit coupling, and on a rough k-mesh, the gap is about 3.1 eV.", "The easy axis comes out as c. Spins at right angles to it, along [1 −1 0], cost 0.072 meV per magnetic atom more, so K = 0.110 MJ/m³. In our tests on insulators semilocal functionals have missed by as much as this K, so which direction is easiest is in some doubt.", "In meV per magnetic atom, the energy along [1 −1 0] less that along c is made of +0.027 from spin–orbit coupling in second variation and +0.046 from the dipolar fields between the atoms (without a sample's shape). Half the change in each element's spin–orbit energy is Mn +0.017, Ru +0.009, C +0.001, N +0.000. That splits what two elements cause together equally between them, and would add up to the first part if second order were exact.", "Orbital moments projected on orthogonalised (Löwdin) atomic orbitals are all under 0.002 μB.", "The dipolar part is summed over the spin density of the run without spin–orbit coupling. It leaves out each atom's field on itself, taking an atom to be all the points that lie nearest to it. With touching spheres as the atoms, it would be +0.047 meV per magnetic atom, in place of +0.046.", "In its projected form, r²SCAN sees the spin density only along the direction that is being tested, so a tilt of the spins away from that direction has no exchange field.", "The finest k-mesh has 256 points, with a smearing of 0.05 eV. The directions are compared by their free energies at that smearing. The PAW data and the cutoff, of 561 eV, are the defaults of the DFT code.", "The remaining notes are on the crystal's structure and ground state.", "Without a U, the gap in r²SCAN of a compound with moments on an open d shell can be several times too narrow."]}, "run_times": {"this_property": ["r²SCAN single point (30 atoms, 32 k-points, spin-polarised): 50 s on 4 vCPUs (Intel Xeon).", "NumPy and SciPy, dipolar sum over the spin density: 55 s on 4 vCPUs (Intel Xeon).", "r²SCAN single point with force-theorem magnetic anisotropy, continued from the converged state, 2 runs (30 atoms, 32 k-points, spin-polarised): 2.3 min and 5.4 min (256-point k-mesh for the non-self-consistent bands) on 4 vCPUs (Intel Xeon).", "Together these used 38 vCPU-minutes."]}}